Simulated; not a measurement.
{"formula": "Y2O3", "space_group": "Ia-3", "property": "sound speeds, the Debye temperature, and rough estimates of the thermal conductivity", "method": {"name": "Christoffel's equation for sound, starting from the crystal as relaxed in revPBE", "program": "dft", "run_in": "revPBE", "by_quantity": ["Debye temperature, longitudinal speed of sound, transverse speed of sound: revPBE, from the elastic constants"], "in_general": "The elastic constants, from strained cells in the ground state's own method, give the speeds and the Debye temperature. Cahill's model gives the conductivity of a glass, and Slack's formula a rough one for the crystal, with no scattering calculated and the anharmonicity guessed from Poisson's ratio. In our test on 51 measured crystals, with r²SCAN's elastic constants, Slack's was typically off by a factor of 2.6, either way. The ground state's own program gives the stresses. Our own scripts fit the elastic constants to them, and apply the published formulas."}, "values": {"longitudinal_sound_speed_of_a_polycrystal_in_km/s": 6.6, "shear_sound_speed_of_a_polycrystal_in_km/s": 3.55, "Debye_mean_of_the_sound_speeds_in_km/s": 3.95, "highest_sound_speed_in_any_direction_in_km/s": 6.73, "lowest_sound_speed_in_any_direction_in_km/s": 3.3, "acoustic_impedance_of_a_polycrystal_in_MRayl": 32.1, "Debye_temperature_from_the_elastic_constants_in_K": 473, "least_lattice_thermal_conductivity_at_300_K_by_Cahill's_model_in_W/(m_K)": 1.04, "lattice_thermal_conductivity_at_300_K_by_Slack's_formula_in_W/(m_K)": 3.4}, "structure": {"cell": {"a": 10.721}, "sites": [["Y", "8a", 0, 0, 0], ["Y", "24d", 0.2828, 0, 0.25], ["O", "48e", 0.0983, 0.1408, 0.63]], "relaxed_in": "revPBE", "starting_structure": "a measured one from the Crystallography Open Database"}, "notes_on_the_results": {"notes": ["Sound, from the elastic constants by the DFT code's revPBE: in a polycrystal 6.60 km/s lengthwise and 3.55 in shear, from a bulk modulus of 131 GPa, a shear modulus of 61.2 GPa and a density of 4.87 g/cm³. Its acoustic impedance is 32.1 MRayl.", "The three waves' speeds in km/s are 6.43, 3.72 and 3.72 along a. Over all directions they range from 3.30 to 6.73.", "Debye temperature: 473 K, from a mean speed of 3.95 km/s, which is over the single crystal's directions and weights the slowest waves most.", "Cahill's model gives 1.04 W/(m K) at 300 K for the conductivity that its lattice would have as a glass, which is roughly the least that it could have.", "Slack's formula gives 3.4 W/(m K) at 300 K, for 40 atoms in the primitive cell and a Grüneisen parameter of 1.76, which is only guessed from Poisson's ratio, 0.30. No scattering of phonons was calculated."]}, "run_times": {"this_calculation": ["revPBE relaxation in a fixed cell for the elastic constants, 3 runs (40 atoms, 32 k-points): from 5 s (1 step) to 2.0 min (5 steps) on 16 vCPUs, summing to 2.7 min."]}}